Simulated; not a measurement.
{"formula": "YNiGa4", "space_group": "Cmcm", "property": "surface energy and work function", "of": {"face": "(1 1 2)", "termination": "Ga, with Ni at 0.17 Å beneath it as cut"}, "method": {"name": "r²SCAN on a slab", "program": "dft", "known_error": "In our r²SCAN tests, work functions were 0.2 eV too low on average and up to 0.7 (37 faces of 16 crystals), and five elements' mean surface energies within 21% of measurement; compounds' are untested."}, "notes": ["The slab has no spin, so any moment that Ni would take up at the face is left out.", "The surface stress is rough: in our test on one face of a metal, it went from 0.8 to 1.9 N/m with the mesh and the thickness.", "The cut breaks 17.4 Ga–Ga (2.59 to 3.27 Å), 17.4 Y–Ga (3.02 to 3.35 Å), 7.5 Ni–Ga (2.40 to 2.47 Å) and 2.5 Y–Ni (3.13 Å) bonds per nm², for the two new faces together.", "The slab is bare and stoichiometric. A learned potential (PET-OMat) chose its cut and starting positions, from which r²SCAN relaxed it. A reconstruction may have been missed, and no other thickness was tried."], "structure": {"cell": {"a": 4.06, "b": 15.184, "c": 6.543}, "sites": [["Y", "4c", 0, 0.3815, 0.25], ["Ni", "4c", 0, 0.7242, 0.25], ["Ga", "4a", 0, 0, 0], ["Ga", "4c", 0, 0.5717, 0.25], ["Ga", "8f", 0, 0.1865, 0.0524]], "relaxed_in": "r²SCAN", "starting_structure": "a calculated one from the Materials Project", "slab": {"atoms": 60, "thickness_A": 12.6, "surface_cell": {"a": 7.86, "b": 10.43, "gamma": 101.6}}}, "values": {"surface_energy_J_per_m2": 1.07, "work_function_eV": 4.21, "tensile_surface_stress_averaged_over_directions_N_per_m": 1.6, "outer_atoms_move_out_from_slab_middle_A": {"Ga": -0.09}}, "ground_state": {"method": "r²SCAN", "program": "dft", "energy_above_hull_meV_per_atom": 8, "magnetic_order": "none"}, "run_times": {"this_property": ["The learned potential PET-OMat, first guess at the structure, which DFT may not use (12 atoms): 7 s on 4 vCPUs (AMD EPYC).", "The learned potential PET-OMat, screening and relaxations of candidate slabs, 3 runs (at most 112 atoms): from 43 s (1 face) to 4.2 min (14 faces) on 16 vCPUs (AMD EPYC), summing to 6.3 min.", "r²SCAN relaxation in a fixed cell, 3 runs (cell with vacuum, 5 steps): from 84 s (48 atoms, 30 k-points) to 2.0 min (72 atoms, 18 k-points) on 16 vCPUs (AMD EPYC), summing to 5.2 min.", "r²SCAN single point, 5 runs: from 50 s (24 atoms, 567 k-points) to 2.1 min (60 atoms, 42 k-points, cell with vacuum) on 16 vCPUs (AMD EPYC), summing to 6.3 min.", "r²SCAN single point (72 atoms, 36 k-points, cell with vacuum): 5 s on one H100 GPU.", "r²SCAN relaxation in a fixed cell (24 atoms, 54 k-points, cell with vacuum, 5 steps): 38 s on 16 vCPUs (AMD EPYC).", "r²SCAN single point, 2 runs: 27 s (12 atoms, 1,134 k-points) and 40 s (24 atoms, 126 k-points, cell with vacuum) on 16 vCPUs (AMD EPYC).", "Together these used 5.2 vCPU-hours and 5 s of an H100.", "These runs were for 4 cuts of its faces together."]}}